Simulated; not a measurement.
{"formula": "MnWO3Cl2", "space_group": "Cmcm", "property": "relaxed structure and formation energy", "method": {"name": "r²SCAN+U (U = 1.7 eV on Mn and 3 eV on W)", "program": "dft", "known_error": "On oxides and halides with a U in our tests, it missed measured formation enthalpies by 0.03 eV per atom and volumes by 1% on average. Its competing phases and elements may have used any of our builds. Put on one zero, their energies agreed within 0.13 meV per atom in nine of ten, but about one magnetic run in fifty ended in another state."}, "notes": ["A learned potential took the relaxation's first steps, and DFT finished it. No distortion of lower symmetry was looked for, except any that an order of spins or orbitals brings, so the crystal may be unstable against one.", "The values with spin–orbit coupling rest on a further run, with no atom moved and the spins started along c. All the others leave it out.", "The hull is built from a list of measured and predicted phases of these elements, in the same method. Most of those were relaxed by a learned potential and then loosely by DFT, which in a few left the potential's cell as it was.", "The energies of the metals with a U, and of O₂, F₂ and Cl₂, each have a shift that is fitted to measured formation enthalpies.", "A label such as O1 counts that element's sites, in the structure's order.", "The formation energy is relative to Mn's fitted energy, W's fitted energy, O₂'s fitted energy and Cl₂'s fitted energy.", "Our list of phases has no other structure of this formula, so none was compared.", "The formation energy isn't corrected for spin–orbit coupling.", "In our tests on oxides of divalent Mn or Ni, the gap in r²SCAN with a U was mostly too narrow, by up to 1.8 eV.", "r²SCAN+U can choose the wrong magnetic order, or give one to a crystal that really has none."], "structure": {"cell": {"a": 3.686, "b": 11.728, "c": 11.709}, "sites": [["Mn", "4a", 0, 0, 0], ["W", "4c", 0, 0.2111, 0.25], ["O", "4c", 0, 0.7507, 0.25], ["O", "8f", 0, 0.1185, 0.1345], ["Cl", "8f", 0, 0.388, 0.0988]], "relaxed_in": "r²SCAN+U (U = 1.7 eV on Mn and 3 eV on W)", "before_relaxation": {"source": "a calculated one from the Open Quantum Materials Database", "space_group": "Cmcm", "cell": {"a": 3.725, "b": 11.72, "c": 11.501}, "sites": [["Mn", "4a", 0, 0, 0], ["W", "4c", 0, 0.2194, 0.25], ["O", "4c", 0, 0.7569, 0.25], ["O", "8f", 0, 0.1263, 0.1303], ["Cl", "8f", 0, 0.3974, 0.1042]]}}, "values": {"formation_energy_eV_per_atom": -1.89, "energy_above_hull_meV_per_atom": 69, "band_gap_eV": 2.67, "gap_is_direct": true, "least_direct_gap_eV": 2.67, "density_g_per_cm3": 4.69, "volume_Å3_per_atom": 18.08, "magnetic_order": "antiferromagnetic", "kind_of_order_is_decided_in_this_method": true, "net_moment_μB_per_formula_unit": 0.0, "band_gap_with_spin_orbit_eV": 2.65, "dimensions_of_bonding": 3, "is_polar": false, "nearest_neighbours_Å": {"W–O": 1.73, "Mn–O": 2.1, "Mn–Cl": 2.54}, "neighbours": {"Mn": "2 O at 2.10 Å (180° apart) and 4 Cl at 2.54 Å [MnO₂Cl₄ octahedron]", "W": "4 O (2 at 1.73 and 2 at 1.90 Å) and 2 Cl at 2.73 Å [WO₄Cl₂ octahedron, uneven bonds, angles 79 to 103°]", "O1": "2 W at 1.90 Å (152° apart)", "O2": "1 W at 1.73 Å and 1 Mn at 2.10 Å (W–O–Mn 177°)", "Cl": "2 Mn at 2.54 Å and 1 W at 2.73 Å"}, "shortest_distances_of_other_pairs_Å": {"Mn–Mn": 3.69, "W–W": 3.69, "Mn–W": 3.83}, "lowest_mixture_of_other_formulas": [{"formula": "WO3", "space_group": "Pbcn", "share_of_atoms": 0.571, "formation_energy_eV_per_atom": -2.2, "structure_is_from": "the Materials Project"}, {"formula": "MnCl2", "space_group": "R-3m", "share_of_atoms": 0.429, "formation_energy_eV_per_atom": -1.637, "structure_is_from": "the Materials Project"}], "energy_above_that_mixture_meV_per_atom": 69}, "notes_on_the_results": {"notes": ["Through its 2 O and 4 Cl, Mn shares edges with 2 Mn, and corners with 6 W. Through its 4 O and 2 Cl, W shares corners with 6 Mn and 2 W (W–O–W 152°).", "Occupations of the d shells' natural orbitals, out of 1 for each spin, with U = 1.7 eV on Mn and 3 eV on W: Mn, majority 1.00, 0.99 × 3, 0.98 and minority 0.09 × 2, 0.03 × 2, 0.02; W, 0.40, 0.38, 0.37, 0.36, 0.32 in both spins.", "The band gap is direct, at the zone-boundary point k = (0, 1, 0.5). Here k is in the reciprocal axes of the conventional cell."]}, "run_times": {"relaxation_and_ground_state": ["The learned potential PET-OMat, first guess at the structure, which DFT may not use (14 atoms): 17 s on 4 vCPUs (AMD EPYC).", "r²SCAN+U single point, 12 runs (spin-polarised): from 8 s (14 atoms, 24 k-points, light settings) to 46 s (28 atoms, 24 k-points, light settings) on 4 vCPUs (Intel Xeon), summing to 5.2 min.", "r²SCAN+U single point, 4 runs (spin-polarised): from 9 s (14 atoms, 180 k-points) to 40 s (56 atoms, 24 k-points, light settings) on 16 vCPUs, summing to 93 s.", "r²SCAN+U relaxation (14 atoms, 40 k-points, spin-polarised, 8 steps): 19 s on 16 vCPUs (Intel Xeon).", "r²SCAN+U single point with band energies, 3 runs (14 atoms, 180 k-points, spin-polarised): from 11 s (bands at 82 k-points) to 17 s (bands at 11 k-points) on 16 vCPUs, summing to 43 s.", "r²SCAN+U single point with band energies (14 atoms, 24 k-points, bands at 10 k-points, spin-polarised): 19 s on 4 vCPUs (Intel Xeon).", "r²SCAN+U+SOC single point with band energies (14 atoms, 24 k-points, bands at 10 k-points): 17 s on 16 vCPUs (Intel Xeon).", "Together these used 69 vCPU-minutes."]}}